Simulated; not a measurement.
{"film": "amorphous In–Mg–Zn oxide (In:Mg:Zn = 3:1:2)", "defect": "one added H", "series": "Added H atoms in amorphous In–Mg–Zn oxide (In:Mg:Zn = 3:1:2), from site to site", "method": "Plane-wave PAW DFT in our DFT code, at the one k-point (¼, ¼, ¼) and at the film's own fixed lattice. r²SCAN found the structures, with the middle of a smooth cutoff at 330 eV in the searches and then at 540 eV. HSE06, DD-PBE0 and HISS are single points at those structures, at 510 eV. DD-PBE0 has 1/ε∞ = 0.265 of exact exchange, by the film's calculated ε∞, and HISS is a double range-separated hybrid. An even number of electrons was relaxed without spin, and then tested for a lower magnetic state in r²SCAN, but in the hybrids only at saddles with a narrow gap. \"HSE06, relaxed\" is no single point, but has each structure converged again in HSE06. At each charge DFT relaxed starting structures about the site, and for a full shell that stayed there a learned potential proposed more. The lowest form at the site was taken, which needn't be the lowest in the cell. Where hops were searched, it then settled, step by step, into any lower minimum that it reaches with its electrons kept, either over less than 0.2 eV or, if that minimum is no hop away, by a way no higher than its lowest hop. Values are for the settled form unless they say otherwise. H was searched throughout one sphere, of radius 3.5 Å about an O, so its forms lie at different places. At +1 it's a hydroxyl. At −1 it was searched as H⁻ on metal, and separately as a hydroxyl beside two electrons that metals trap within 4.2 Å of the H, and a level takes the lower of those in each method unless it says otherwise. That second search mostly began by drawing two metals together as the O between them made way, or by making room for a lone pair on any Sn, Sb or Ge. It had no learned potential, hops or settling, so how fast its form arises is unknown, and charge 0 wasn't started from it. A hop moves an O or H by over 1.5 Å to another site, or changes what an H is bonded to. It keeps any trapped electrons at every minimum and saddle on its way, and in r²SCAN has a barrier back of at least 0.15 eV. Its barrier is r²SCAN's highest saddle over the start, with no zero-point energy or correction for images. Where it has several, those within 0.1 eV of that one were tested too, and some lower ones, as where its prefactor is large. Its rate adds the waiting time over any of them that lengthens the wait by a quarter or more in some method. An untested one may still be the slowest. A rate is along that one way, and counts no time in any minimum but the start. A hop's end may fall further. A single hop may be undone, so these aren't the activation energies of diffusion. Climbing-image nudged elastic bands (NEBs) ran towards the likeliest neighbouring minima. A saddle was sought at each hump, and any that converged was relaxed down both sides, until saddles, or NEBs with no hump, joined the two ends, or a few rounds had run. The lowest hops found are given, with each sort of end in turn. Rates are from harmonic transition-state theory with quantum modes and no thermal expansion, times Skodje and Truhlar's tunnelling factor for a parabolic barrier. A prefactor is one saddle's rate divided by exp(−barrier/kT), so it includes the zero-point energy, which the barrier leaves out. Every method's rate has r²SCAN's prefactor, in which any other mode within 15 cm⁻¹ of zero counts as 15. The modes are the whole cell's, at the lower cutoff. Structures and charges are r²SCAN's. A metal counts as bonded to O and to H within 2.65 and 2.45 Å for In, 2.65 and 2.45 Å for Mg and 2.5 and 2.25 Å for Zn. A bond to O is broken or made if it passes that by 0.15 Å on both sides. Coordinates are in Å from the O, the vacant site, the H or the middle of two H.", "film's_making": "The film is modelled by 6 cubic and periodic cells of 162 atoms, with no surface and no hydrogen of their own. They're fully oxidised (In at +3, Mg at +2, Zn at +2), so no cation dopes them, and they have no carriers. A learned potential cooled each from a melt, at 30 K/ps from 1,900 to 700 K, at no pressure. Its cations began mixed at random, and cells so small can't show whether they would separate. 1 more of this film's cells was dropped for beginning to crystallise. r²SCAN relaxed the cells to zero pressure, though a cube keeps a shear stress, mostly of 1 to 2 GPa, and aged them: it put a vacancy (neutral, and +2) or a proton at each O, or a hydride beside each metal atom, relaxed, undid that and relaxed again, and kept forms that were over 0.04 eV lower with no O–O or metal–metal bond. A wider search can still find lower ones. A sputtered or ALD film isn't made so, and its structure may differ.", "known_errors": "A random sample of defects was repeated, across some tens of amorphous oxides of In or Sn with various other cations. At the same structures, 55 r²SCAN barriers differed in VASP by 0.04 eV (root mean square; 5% of their mean). Against the RPA at the same structures, 227 barriers differed by 14% of their mean in r²SCAN, 8% in HSE06, 7% in DD-PBE0 and 18% in HISS (root mean squares). On average r²SCAN's were 7% lower, and HISS's 7% higher. The following tests are of the same methods in amorphous In–Ga–Zn oxides, and not in this film. At 34 sites r²SCAN's search was repeated with twice the effort and another seed. Of their 50 lowest barriers, 37 stayed within 0.05 eV. The rest moved by a median of 24%, and three several-fold, mostly as the defect began in another form. At the full cutoff and with opposite finite differences, 12 hops' r²SCAN prefactors moved by 0.08 of a decade (root mean square; 20%), but the harmonic approximation itself wasn't tested. Converged again in cells eight times as large, in r²SCAN at the lower cutoff, 61 barriers moved by 0.10 eV (root mean square; 12% of their mean), and most where the defect rearranges the film widely. Nine more had saddles whose filled level lay over r²SCAN's conduction edge or within 0.3 eV of it, and at least four of those ionised. Even with their electrons kept at the defect, the nine fell by 25% on average (17% in HSE06 at those structures), and two by over 75%. ", "lab_check": "Nothing that this method gives for defects in this film has been checked against measurements. Against six measured amorphous oxides with Sn or Mg, HSE06's gaps were on average 31% too narrow, and HISS's and DD-PBE0's 12 and 15% off (root mean squares). What follows is of the same method in oxides of In, Ga and Zn alone. We found no measurement of single hops in a film, or of H⁻'s, so only H⁺'s long-range diffusion was tested. For H⁺ in crystalline In₂O₃, HSE06's diffusivity at 450 °C was 6 times the measured one, within our bar of 30 times, but its activation energy was 44% (0.21 eV) too high, which misses our bar of 25%. In amorphous InGaZnO₄, HSE06's diffusivity (a geometric mean of eight cells) was off from four measured ones by a factor of 12 (from the logarithms' root mean square), within the bar of 30, being about 12 times too low at 100 °C and 19 times too high at 400. Its activation energy was 54% (0.44 eV) over the slope through those four, which misses the bar of 25%, and the other methods' were 46 to 68% over. The search was widened after the first comparison, in which HSE06 had a factor of 14 and 61%. The four are from one study, by way of a later paper's figure, of films rich in H whose ratio we took to be 1:1:1, and don't lie on one line: deuterium's slope up to 200 °C is 0.89 eV, and H's from 300 °C is 1.29. In crystalline ZnO, where we set no bar as measured slopes disagree, HSE06's diffusivity at 300 °C was about 85 times two measured ones, which traps may lower. Models of films' anneals and transistors' drift that were built on like calculations have missed their tests against measurements.", "cell": {"atoms": "In36 Mg12 Zn24 O90", "side_Å": 12.77, "film's_density_g/cm³": 5.93}, "site": "cell 1, site 90, an O that was chosen at random, apart from its cell's others, but its defect then led to a lower form of the cell, in which it needn't be a typical one", "charges": [{"charge": "+1", "start": {"hydrogen_is": "a hydroxyl", "hydrogen": [{"nearest_O_Å": 0.98, "next_O_Å": 1.74, "between_those_O_Å": 2.69, "nearest_O's_metals": "Mg at 2.05 Å (4 O), Mg at 2.12 Å (5 O), In at 2.25 Å (6 O)", "Bader_charge_e": 0.6}]}, "search": "18 relaxations at neighbouring places, 31 NEBs and 39 saddles", "hops": [{"hop": "the proton moves to another O", "saddles_on_the_way": 1, "H_moves_Å": [2.57], "film's_change": {"furthest_move": "In by 0.70 Å", "move_over_0.5_Å": "1 In and 1 O", "bonds_broken": "2 In–O", "bonds_made": "1 In–O"}, "saddle": {"its_unstable_mode_moves_most": "H", "hydrogen": [{"nearest_O_Å": 1.232, "next_O_Å": 1.27, "between_those_O_Å": 2.46, "nearest_O's_metals": "Mg at 2.04 Å (5 O), In at 2.17 Å (6 O), In at 2.32 Å (5 O)", "Bader_charge_e": 0.59}], "atoms_within_3.5_Å_of_the_moving_H_xyz": "H 0.00 0.00 0.00; O 0.76 0.97 0.12; O -0.71 -1.00 0.34; Mg 0.37 0.08 1.92; O -1.40 1.06 2.14; O -0.72 1.25 -2.40; In -2.64 -0.35 1.11; In -0.35 -0.76 -2.88; O 1.46 -1.53 -2.16; Mg 1.58 -2.56 -0.45; In 0.65 2.51 -1.60; Mg -0.72 -2.74 1.44; O 0.48 -1.81 2.63; O -2.33 -0.92 -2.06; In 2.50 2.05 0.83; In -2.65 1.36 -1.80", "imaginary_wavenumber_cm⁻¹": 1239}, "end": {"hydrogen_is": "a hydroxyl", "hydrogen": [{"nearest_O_Å": 0.981, "next_O_Å": 1.69, "between_those_O_Å": 2.65, "nearest_O's_metals": "Mg at 1.89 Å (5 O), In at 2.08 Å (6 O)", "Bader_charge_e": 0.62}]}, "end_over_the_start_eV": {"r²SCAN": 0.23, "HSE06": 0.11, "DD-PBE0": 0.1, "HISS": -0.04, "HSE06, relaxed": 0.11}, "barrier_eV": {"r²SCAN": 0.97, "HSE06": 0.97, "DD-PBE0": 0.99, "HISS": 1.07, "HSE06, relaxed": 0.96}, "barrier's_range_across_methods": {"eV": 0.11, "percent_of_their_mean": 11}, "zero-point_change_eV": -0.14, "rates": {"100 °C": {"prefactor_THz": 2400.0, "log10_of_the_rate_per_second": {"r²SCAN": 2.3, "HSE06": 2.3, "DD-PBE0": 2.0, "HISS": 0.9, "HSE06, relaxed": 2.4}, "range_in_decades": 1.5, "H's_rate_over_D's": 7.3}, "250 °C": {"prefactor_THz": 430.0, "log10_of_the_rate_per_second": {"r²SCAN": 5.3, "HSE06": 5.3, "DD-PBE0": 5.1, "HISS": 4.3, "HSE06, relaxed": 5.4}, "range_in_decades": 1.0, "H's_rate_over_D's": 3.5}, "400 °C": {"prefactor_THz": 200.0, "log10_of_the_rate_per_second": {"r²SCAN": 7.1, "HSE06": 7.0, "DD-PBE0": 6.9, "HISS": 6.3, "HSE06, relaxed": 7.1}, "range_in_decades": 0.8, "H's_rate_over_D's": 2.6}}}, {"hop": "the proton moves to another O", "saddles_on_the_way": 2, "H_moves_Å": [4.56], "film's_change": {"furthest_move": "O by 1.29 Å", "move_over_0.5_Å": "1 O, 1 In and 1 Mg", "bonds_broken": "2 In–O, 1 Mg–O and 1 Zn–O", "bonds_made": "1 In–O"}, "saddle": {"its_unstable_mode_moves_most": "H", "hydrogen": [{"nearest_O_Å": 0.975, "next_O_Å": 2.11, "between_those_O_Å": 2.83, "nearest_O's_metals": "Mg at 1.96 Å (4 O), In at 2.06 Å (4 O), Zn at 2.38 Å (4 O)", "Bader_charge_e": 0.58}], "atoms_within_3.5_Å_of_the_moving_H_xyz": "H 0.00 0.00 0.00; O 0.38 -0.87 0.21; O 0.94 1.75 -0.72; Mg 1.93 -0.18 1.20; In -0.37 0.92 -2.23; O -1.81 1.50 -0.68; In -1.01 -2.34 -0.20; Zn 1.83 -1.44 -1.59; O -2.40 -1.15 -1.07; In -0.60 2.88 0.29; O -0.18 2.18 2.24; O 0.85 -0.59 -2.96; O 3.12 -0.73 -0.30; In -3.21 0.28 0.36; O -2.34 -0.64 2.16", "imaginary_wavenumber_cm⁻¹": 91}, "end": {"hydrogen_is": "a hydroxyl", "hydrogen": [{"nearest_O_Å": 0.998, "next_O_Å": 1.7, "between_those_O_Å": 2.69, "nearest_O's_metals": "Mg at 1.93 Å (4 O), In at 2.05 Å (4 O)", "Bader_charge_e": 0.6}]}, "end_over_the_start_eV": {"r²SCAN": 0.69, "HSE06": 0.65, "DD-PBE0": 0.65, "HISS": 0.64, "HSE06, relaxed": 0.64}, "barrier_eV": {"r²SCAN": 1.08, "HSE06": 0.99, "DD-PBE0": 0.99, "HISS": 0.91, "HSE06, relaxed": 0.99}, "barrier's_range_across_methods": {"eV": 0.17, "percent_of_their_mean": 17}, "zero-point_change_eV": 0.01, "rates": {"100 °C": {"prefactor_THz": 11.0, "log10_of_the_rate_per_second": {"r²SCAN": -1.6, "HSE06": -0.4, "DD-PBE0": -0.3, "HISS": 0.7, "HSE06, relaxed": -0.4}, "range_in_decades": 2.3, "H's_rate_over_D's": 1.1}, "250 °C": {"prefactor_THz": 13.0, "log10_of_the_rate_per_second": {"r²SCAN": 2.7, "HSE06": 3.5, "DD-PBE0": 3.6, "HISS": 4.3, "HSE06, relaxed": 3.6}, "range_in_decades": 1.7, "H's_rate_over_D's": 1.0}, "400 °C": {"prefactor_THz": 14.0, "log10_of_the_rate_per_second": {"r²SCAN": 5.0, "HSE06": 5.7, "DD-PBE0": 5.8, "HISS": 6.3, "HSE06, relaxed": 5.7}, "range_in_decades": 1.3, "H's_rate_over_D's": 1.0}}}, {"hop": "the proton moves to another O", "saddles_on_the_way": 2, "H_moves_Å": [3.25], "film's_change": {"furthest_move": "In by 0.61 Å", "move_over_0.5_Å": "1 In", "bonds_broken": "1 In–O, 1 Mg–O and 1 Zn–O", "bonds_made": "1 In–O"}, "saddle": {"its_unstable_mode_moves_most": "H", "hydrogen": [{"nearest_O_Å": 1.197, "next_O_Å": 1.25, "between_those_O_Å": 2.41, "nearest_O's_metals": "Zn at 2.00 Å (4 O), In at 2.16 Å (5 O), In at 2.21 Å (6 O)", "Bader_charge_e": 0.59}], "atoms_within_3.5_Å_of_the_moving_H_xyz": "H 0.00 0.00 0.00; O -0.44 0.61 0.93; O 0.78 -0.38 -0.90; In 1.59 1.28 0.61; Zn -2.08 1.06 -0.14; Zn 0.94 -2.27 -0.24; Mg -0.71 -0.93 -2.31; O -0.07 -2.25 1.42; O -1.44 1.09 -1.98; In -1.17 -0.81 2.47; Zn 2.42 0.31 -2.01; O 1.98 2.08 -1.36; Zn 0.10 2.46 -2.12; O -3.09 -0.10 1.04; O 0.86 3.14 1.08; O 3.13 0.20 1.39", "imaginary_wavenumber_cm⁻¹": 918}, "end": {"hydrogen_is": "a hydroxyl", "hydrogen": [{"nearest_O_Å": 0.978, "next_O_Å": 1.85, "between_those_O_Å": 2.68, "nearest_O's_metals": "Zn at 2.03 Å (4 O), Mg at 2.11 Å (5 O), In at 2.29 Å (5 O)", "Bader_charge_e": 0.57}]}, "end_over_the_start_eV": {"r²SCAN": 0.84, "HSE06": 0.76, "DD-PBE0": 0.75, "HISS": 0.66, "HSE06, relaxed": 0.76}, "barrier_eV": {"r²SCAN": 1.2, "HSE06": 1.13, "DD-PBE0": 1.13, "HISS": 1.1, "HSE06, relaxed": 1.12}, "barrier's_range_across_methods": {"eV": 0.11, "percent_of_their_mean": 9}, "zero-point_change_eV": -0.08, "other_saddles_that_slow_it": [{"over_r²SCAN's_highest_eV": {"r²SCAN": -0.09, "HSE06": -0.05, "DD-PBE0": -0.06, "HISS": -0.08}, "imaginary_wavenumber_cm⁻¹": 246, "zero-point_change_eV": 0.0, "prefactor_THz": {"100 °C": 8.0, "250 °C": 8.6, "400 °C": 8.9}}], "rates": {"100 °C": {"prefactor_THz": 170.0, "log10_of_the_rate_per_second": {"r²SCAN": -2.4, "HSE06": -1.7, "DD-PBE0": -1.7, "HISS": -1.1, "HSE06, relaxed": -1.7}, "range_in_decades": 1.3, "H's_rate_over_D's": 2.6}, "250 °C": {"prefactor_THz": 63.0, "log10_of_the_rate_per_second": {"r²SCAN": 1.9, "HSE06": 2.4, "DD-PBE0": 2.4, "HISS": 2.9, "HSE06, relaxed": 2.4}, "range_in_decades": 1.0, "H's_rate_over_D's": 2.1}, "400 °C": {"prefactor_THz": 37.0, "log10_of_the_rate_per_second": {"r²SCAN": 4.3, "HSE06": 4.7, "DD-PBE0": 4.7, "HISS": 5.0, "HSE06, relaxed": 4.7}, "range_in_decades": 0.8, "H's_rate_over_D's": 1.8}}, "notes": ["Its rates, and H's over D's (in r²SCAN), count the other saddle given too, while the barrier and the prefactor beside them are those of r²SCAN's highest alone. A height over it is from single points at both saddles, as the search left them, with spin tested only at a narrow gap. Relaxed HSE06 takes HSE06's."]}]}, {"charge": "−1", "start": {"hydrogen_is": "H on metal", "hydrogen": [{"nearest_O_Å": 2.553, "its_metals": "Zn at 1.64 Å (3 O), Mg at 1.92 Å (4 O)", "Bader_charge_e": -0.56}]}, "search": "22 relaxations at neighbouring places, 12 NEBs and 19 saddles", "ionising": "It can give electrons to the conduction band, as it becomes a hydroxyl. In r²SCAN the lowest such way found has its top 1.06 eV over the start. That is only an upper bound, and has no rate, since the band lies well over its true edge at this k-point. That way is lower than any hop that was found at this charge, so in r²SCAN it would probably ionise first.", "hops": [{"hop": "H moves among the metals", "saddles_on_the_way": 1, "H_moves_Å": [2.92], "film's_change": {"furthest_move": "O by 1.41 Å", "move_over_0.5_Å": "3 O and 2 Zn", "bonds_broken": "1 In–O and 3 Zn–O", "bonds_made": "1 In–O, 1 Mg–O and 1 Zn–O"}, "saddle": {"its_unstable_mode_moves_most": "H", "hydrogen": [{"nearest_O_Å": 2.393, "its_metals": "In at 1.99 Å (5 O), Zn at 2.05 Å (4 O), Mg at 2.21 Å (4 O)", "Bader_charge_e": -0.54}], "atoms_within_3.5_Å_of_the_moving_H_xyz": "H 0.00 0.00 0.00; In -0.50 1.85 -0.54; Zn -0.86 -1.21 -1.41; Mg 1.27 0.09 1.80; O 0.87 1.90 1.16; O -1.04 0.57 -2.25; O 0.94 -1.99 -1.36; O -2.22 -1.45 0.13; Zn -1.01 -2.02 1.61; O 2.44 -1.15 0.80; In 2.64 -0.54 -1.27; O -2.54 1.80 0.03; O 0.36 -1.23 2.93; O -1.74 1.19 2.57; Mg 1.61 -2.91 0.25; In -3.13 0.09 1.25", "imaginary_wavenumber_cm⁻¹": 149}, "end": {"hydrogen_is": "H on metal", "hydrogen": [{"nearest_O_Å": 2.369, "its_metals": "In at 1.91 Å (5 O), In at 2.04 Å (5 O)", "Bader_charge_e": -0.48}]}, "end_over_the_start_eV": {"r²SCAN": 0.4, "HSE06": 0.43, "DD-PBE0": 0.44, "HISS": 0.49, "HSE06, relaxed": 0.43}, "barrier_eV": {"r²SCAN": 1.18, "HSE06": 1.24, "DD-PBE0": 1.26, "HISS": 1.41, "HSE06, relaxed": 1.25}, "barrier's_range_across_methods": {"eV": 0.23, "percent_of_their_mean": 18}, "zero-point_change_eV": -0.08, "rates": {"100 °C": {"prefactor_THz": 420.0, "log10_of_the_rate_per_second": {"r²SCAN": -1.4, "HSE06": -2.2, "DD-PBE0": -2.4, "HISS": -4.5, "HSE06, relaxed": -2.2}, "range_in_decades": 3.1, "H's_rate_over_D's": 1.5}, "250 °C": {"prefactor_THz": 280.0, "log10_of_the_rate_per_second": {"r²SCAN": 3.0, "HSE06": 2.5, "DD-PBE0": 2.3, "HISS": 0.8, "HSE06, relaxed": 2.5}, "range_in_decades": 2.2, "H's_rate_over_D's": 1.3}, "400 °C": {"prefactor_THz": 240.0, "log10_of_the_rate_per_second": {"r²SCAN": 5.5, "HSE06": 5.1, "DD-PBE0": 4.9, "HISS": 3.8, "HSE06, relaxed": 5.1}, "range_in_decades": 1.7, "H's_rate_over_D's": 1.2}}}]}], "note_on_the_runs": "A run of rough relaxations has up to four, with the time of all and the steps of the longest.", "run_times": ["rough r²SCAN relaxations of a search, in our DFT code, 11 runs (163 atoms): 322 to 1,625 s each on 4 vCPUs (AMD EPYC, Intel Xeon).", "rough r²SCAN bands, with their saddles and descents, in our DFT code, 43 runs (163 atoms): 298 to 4,846 s each on 4 vCPUs (AMD EPYC, Intel Xeon).", "r²SCAN saddle search and single point, in our DFT code, 5 runs (163 atoms): 230 to 802 s each on 8 vCPUs (AMD EPYC, AMD EPYC 9755).", "single points in HSE06, DD-PBE0, HISS, with the search for lower states, in our DFT code, 8 runs (163 atoms): 41 to 56 s each on one H100.", "HSE06 saddle search and single point, in our DFT code, 4 runs (163 atoms): 32 to 41 s each on one H100.", "r²SCAN relaxation and single point, in our DFT code, 4 runs (163 atoms): 205 to 306 s each on 8 vCPUs (AMD EPYC, AMD EPYC 9755).", "HSE06 relaxation and single point, in our DFT code, 4 runs (163 atoms): 22 to 33 s each on one H100.", "the whole cell's rough r²SCAN force constants, by finite differences, in our DFT code, 7 runs (163 atoms): 200 to 222 s each on one H100.", "single points in r²SCAN, HSE06, DD-PBE0, HISS, with the search for lower states, in our DFT code, 2 runs (163 atoms): 47 to 59 s each on one H100."]}